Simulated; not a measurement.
{"formula": "In2Si2O7", "space_group": "C2/m", "property": "dielectric response", "method": {"name": "r²SCAN perturbation theory, at 0 K", "program": "dft", "known_error": "In our tests against measurements, in r²SCAN, electronic permittivities of main-group and closed-shell compounds were typically 4% too high (65 crystals), and static ones under 20 were 4% off (85, mostly measured at room temperature)."}, "notes": ["The indices and the reflectance, at normal incidence, hold well below the gap and above the vibrations, and the polarisability is by Clausius and Mossotti's relation. A single permittivity is a mean over directions, and the single index and the reflectance follow from the mean electronic permittivity. The principal indices are listed lowest first, and the birefringence is their spread.", "Tensors have x along a and y in the plane of a and b, and a Born tensor is that of the atom at its site's listed position, with a row for each direction of the field. An element's sites are numbered in the structure's order.", "The listed frequencies are harmonic, at Γ and transverse, with each degenerate set given once. Stability away from Γ wasn't calculated.", "The remaining notes are on the crystal's structure and ground state.", "The gap in r²SCAN is typically 20 to 30% too narrow, by our tests."], "values": {"static_permittivity": 8.68, "electronic_permittivity": 3.23, "ionic_permittivity": 5.46, "refractive_index": 1.8, "principal_refractive_indices": [1.756, 1.794, 1.837], "birefringence": 0.081, "reflectance_below_the_gap": 0.081, "electronic_polarisability_Å3_per_formula_unit": 13.4, "static_permittivity_tensor": [[9.75, 0, -1.12], [0, 8.18, 0], [-1.12, 0, 8.12]], "electronic_permittivity_tensor": [[3.37, 0, 0.05], [0, 3.22, 0], [0.05, 0, 3.09]], "born_charges_e": [{"site": "In", "mean": 3.35, "tensor": [[3.61, 0, 0], [0, 3.43, 0], [0.08, 0, 3.02]]}, {"site": "Si", "mean": 3.48, "tensor": [[3.49, 0, 0.01], [0, 3.31, 0], [-0.14, 0, 3.63]]}, {"site": "O1", "mean": -1.96, "tensor": [[-3.24, 0, 0.58], [0, -1.2, 0], [0.58, 0, -1.44]]}, {"site": "O2", "mean": -1.99, "tensor": [[-1.74, 0, -0.49], [0, -1.81, 0], [-0.5, 0, -2.43]]}, {"site": "O3", "mean": -1.93, "tensor": [[-1.87, 0.06, 0.1], [0.11, -2.17, 0.65], [0.14, 0.66, -1.75]]}], "infrared_active_frequencies_cm-1": [136, 152, 201, 216, 272, 361, 362, 469, 485, 516, 568, 840, 875, 911, 1153], "permittivity_that_each_adds": [0.6, 0.53, 1.2, 0.32, 0.8, 0.2, 0.24, 0.07, 0.11, 0.5, 0.09, 0.08, 0.31, 0.31, 0.1], "other_optical_frequencies_cm-1": [110, 177, 180, 194, 311, 372, 388, 437, 444, 480, 526, 681, 932, 940, 960], "highest_polar_longitudinal_frequency_cm-1": 1214}, "measured": ["Measured: highest zone-centre phonon 1175 cm⁻¹ (infrared spectroscopy)."], "structure": {"cell": {"a": 6.65, "b": 8.634, "c": 4.711, "beta": 102.82}, "sites": [["In", "4g", 0, 0.3078, 0], ["Si", "4i", 0.2201, 0, 0.4101], ["O", "2c", 0, 0, 0.5], ["O", "4i", 0.3897, 0, 0.7171], ["O", "8j", 0.2349, 0.1558, 0.2186]], "relaxed_in": "r²SCAN", "starting_structure": "a measured one from the Crystallography Open Database"}, "ground_state": {"method": "r²SCAN", "program": "dft", "energy_above_hull_meV_per_atom": 0, "magnetic_order": "none"}, "notes_on_the_results": {"notes": ["Of the 5.46 that the ions add to the mean permittivity, 1.20 comes from the vibration at 201 cm⁻¹ (kinetic energy 40% In, 37% O and 22% Si), 0.80 from that at 272 cm⁻¹ (56% O, 30% In and 15% Si) and 0.60 from that at 136 cm⁻¹ (84% O and 12% In). The polar vibrations' mean frequency, weighted by what each adds and taken over inverse squares, is 223 cm⁻¹.", "The lowest optical vibration's kinetic energy is 96% In, and the highest one's 86% O and 14% Si.", "The structure's symmetry forbids piezoelectricity."]}, "run_times": {"this_property": ["r²SCAN DFPT Γ-point phonons, permittivity and Born charges with their ground state (11 atoms, 80 k-points, 128-point k-mesh for the field's response in a reduced basis): 3.0 min on 16 vCPUs (Intel Xeon)."]}}